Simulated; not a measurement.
{"formula": "C6N3S2F4", "space_group": "C2/c", "property": "orbital make-up of the electronic states", "method": {"name": "r²SCAN+rVV10, with Löwdin's projections of the states", "program": "our DFT code", "known_error": "In our tests on 61 crystals, our DFT code and VASP agreed within 0.05 eV on a centre and 1 point on a share nine times in ten, but another choice of orbitals often changes a share by 10 to 60% of itself, and typically moves a centre by 0.1 eV, or by 0.3 for an early metal's d and 0.7 for a metal's p."}, "notes": ["Our DFT code projects the states on free atoms' orbitals, made orthogonal by Löwdin's method, and our own script averages over energy, so counts and shares are approximate.", "A shell's centre is the mean energy of the middle 80% of its filled states, over all its element's atoms, and its marks are the means around their 10% and 90% points. Its count includes its share of the bonds, so a formally empty shell has one too.", "Energies are from the valence-band top, and states are counted down to −12 eV. A shell may have gaps between its marks, so its centre is a mean and needn't be a level. Weight in a distant band can pull a mark far out, and the centre too.", "The shares of the highest filled and the lowest empty state are means over any states that are degenerate with them. Those within 0.3 eV can differ, since a flatter band nearby can outweigh that state.", "The rest of the states lies in shells that aren't named, such as most elements' outer s, or in no orbital, as between the atoms."], "caution": "Some of these results are doubtful; see the notes after them.", "structure": {"cell": {"a": 17.301, "b": 9.551, "c": 11.554, "beta": 127.46}, "sites": [["C", "8f", 0.0934, 0.1519, 0.4257], ["C", "8f", 0.0965, 0.0073, 0.4205], ["C", "8f", 0.1199, 0.3873, 0.3572], ["C", "8f", 0.1267, 0.2332, 0.3632], ["C", "8f", 0.1626, 0.0132, 0.3035], ["C", "8f", 0.1638, 0.1584, 0.3027], ["N", "8f", 0.1156, 0.4534, 0.252], ["N", "8f", 0.1176, 0.4538, 0.4567], ["N", "8f", 0.1296, 0.0612, 0.8604], ["S", "8f", 0.1086, 0.3776, 0.7551], ["S", "8f", 0.1096, 0.3772, 0.9397], ["F", "8f", 0.0537, 0.209, 0.4828], ["F", "8f", 0.0611, 0.0689, 0.9747], ["F", "8f", 0.1971, 0.0558, 0.7443], ["F", "8f", 0.2021, 0.2218, 0.2466]], "relaxed_in": "r²SCAN+rVV10", "starting_structure": "a measured one from the Crystallography Open Database"}, "values": {"filled_shells": {"C 2p": {"electrons_per_atom": 2.0, "centre_eV": -7.04, "lower_mark_eV": -10.7, "upper_mark_eV": -2.2}, "N 2p": {"electrons_per_atom": 3.3, "centre_eV": -4.69, "lower_mark_eV": -8.9, "upper_mark_eV": -2.3}, "S 3p": {"electrons_per_atom": 3.5, "centre_eV": -4.72, "lower_mark_eV": -9.0, "upper_mark_eV": -1.3}, "F 2p": {"electrons_per_atom": 5.0, "centre_eV": -7.48, "lower_mark_eV": -10.5, "upper_mark_eV": -4.8}}, "shares_within_0.3_eV_of_the_valence_band_top_percent": {"S 3p": 50, "N 2p": 46, "C 2p": 1, "the rest": 3}, "shares_within_0.3_eV_of_the_conduction_band_bottom_percent": {"N 2p": 33, "C 2p": 32, "S 3p": 28, "F 2p": 2, "the rest": 5}, "shares_of_the_highest_filled_state_percent": {"S 3p": 51, "N 2p": 45, "C 2p": 1, "the rest": 3}, "shares_of_the_lowest_empty_state_percent": {"C 2p": 49, "N 2p": 34, "S 3p": 7, "F 2p": 3, "the rest": 7}}, "ground_state": {"method": "r²SCAN+rVV10", "program": "our DFT code", "energy_above_hull_meV_per_atom": 305, "magnetic_order": "none"}, "notes_on_the_results": {"notes": ["What a shell has below the lowest energy that is counted, as in the 2s bands of N, O and F, is left out, so its count can be short. That limit may run through a band here, so the marks and centres of C 2p and F 2p may depend on it.", "The remaining notes are on the crystal's structure and ground state.", "In our tests on crystals of molecules, so narrow a gap in r²SCAN+rVV10 was typically 25 to 40% narrower than HSE06's, which may itself be too narrow."]}, "run_times": {"this_property": ["Our DFT code, r²SCAN+rVV10 single point with density of states (60 atoms, 4×4×4 k-mesh, 7×7×7 k-mesh for the density of states): 4.1 min on 16 vCPUs (Intel Xeon)."]}}